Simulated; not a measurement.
{"formula": "Co4NiIr4", "space_group": "I4/mmm", "property": "electric field gradients and quadrupole couplings", "method": {"name": "r²SCAN", "program": "our DFT code", "known_error": "These runs use our DFT code's usual PAW data, as the ground state did."}, "notes": ["The gradients are for atoms at rest. Vzz is the tensor's principal value of largest size. A coupling is the size of eQVzz/h, for the isotope's tabulated quadrupole moment Q (Stone, IAEA, INDC(NDS)-0833, 2021).", "Spin–orbit coupling is left out, which can move the gradients at and beside Ir. In our tests it moved some heavy elements' by next to nothing, and Bi's in Bi₂Se₃ by over half.", "The gradients are those of the magnetic state, whose order, uneven filling of the orbitals or slight distortion can give a site a gradient or an asymmetry that the structure's symmetry forbids. Where it makes a site's atoms differ, the largest is given. An NQR line leaves out the hyperfine field of that order, which would split it.", "The remaining notes are on the crystal's structure and ground state.", "r²SCAN puts the magnetic metals Cr, Fe and Co too low in energy beside many of their compounds, so one that has been made can seem unstable, most of all where that element is among its competing phases.", "r²SCAN can give a metal moments that are too large, or that the real one lacks, and can choose the wrong order."], "caution": "Some of these results are doubtful; see the notes after them.", "values": {"sites": {"Co": {"Vzz_1e21_V_per_m2": 2.56, "asymmetry": 0.24, "isotope": "59Co", "quadrupole_coupling_size_MHz": 25.9, "highest_NQR_line_MHz": 5.53}, "Ni": {"Vzz_1e21_V_per_m2": 0.31, "asymmetry": 0.0, "isotope": "61Ni", "quadrupole_coupling_size_MHz": 1.21, "highest_NQR_line_MHz": 0.606}, "Ir": {"Vzz_1e21_V_per_m2": -6.42, "asymmetry": 0.23, "Vzz_axis": "at right angles to c", "isotope": "191Ir", "quadrupole_coupling_size_MHz": 127, "highest_NQR_line_MHz": 63.9}}}, "structure": {"cell": {"a": 7.821, "c": 3.654}, "sites": [["Co", "8i", 0.339, 0, 0], ["Ni", "2a", 0, 0, 0], ["Ir", "8h", 0.3348, 0.3348, 0]], "relaxed_in": "r²SCAN", "starting_structure": "a calculated one from the Alexandria database"}, "ground_state": {"method": "r²SCAN", "program": "our DFT code", "energy_above_hull_meV_per_atom": 54, "magnetic_order": "antiferromagnetic"}, "notes_on_the_results": {"notes": ["By Löwdin's projections in our DFT code, Ir's d orbitals hold 7.96 electrons, and dxy + dx²−y² − (dxz + dyz)/2 − dz² is +0.07, with z along the axis of Vzz. These counts move charge from anions to cations, so they compare only between sites with like neighbours, and to about 0.03 electron. A positive imbalance makes Vzz more positive, but uneven p orbitals, which aren't counted, often outweigh it.", "The gradient at Ir is less sure than the known error says.", "The gradient at Ni is less sure than the known error says. In our repeats of gradients over 0.3 × 10²¹ V/m² that passed our other checks, our DFT code's and VASP's sizes differed by over a quarter at 17 of 48 sites of Ni, against 4% of the sites of most other elements.", "At Co and Ni, a coarser mesh of k-points may change the gradient by up to a quarter, or by 0.04 × 10²¹ V/m² where it is small."]}, "run_times": {"this_property": ["Our DFT code, r²SCAN single point with electric field gradients (18 atoms, 768 k-points, spin-polarised): 2.9 min on 16 vCPUs (Intel Xeon).", "Our DFT code, r²SCAN single point with electric field gradients on a coarser k-mesh as a check (18 atoms, 400 k-points, spin-polarised): 4.1 min on 4 vCPUs (Intel Xeon).", "Our DFT code, r²SCAN single point (18 atoms, 400 k-points, spin-polarised): 92 s on 16 vCPUs (AMD EPYC).", "Together these used 87 vCPU-minutes."]}}